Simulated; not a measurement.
{"formula": "KPuO3", "space_group": "Pm-3m", "property": "magnetic ordering temperature, exchange couplings and magnons", "method": {"name": "r²SCAN linear response, with a classical Monte Carlo", "program": "The DFT code and UppASD 6.0.2", "known_error": "Our tests had too few crystals with such spins to give its error."}, "notes": ["The spins are turned slightly, with all the electrons free to relax, and the energy is mapped on E = −Σ J e·e over pairs of unit vectors, so a positive J favours parallel spins.", "The response is on a k-mesh of 125 points, with 112 empty bands and a smearing of 0.05 eV.", "The response leaves out the U with which the crystal was relaxed.", "The Curie–Weiss temperature is much rougher than an ordering temperature, and can have the wrong sign where couplings compete.", "With the same couplings, quantum spins S would have mean-field and Curie–Weiss temperatures (S + 1)/S times as large as these classical ones.", "The remaining notes are on the crystal's structure and ground state.", "With spin–orbit coupling a gap in r²SCAN+U is usually too narrow, so it needn't be nearer the real one than the gap without.", "r²SCAN+U can choose the wrong magnetic order, or give one to a crystal that really has none."], "caution": "Some of these results are doubtful; see the notes after them.", "structure": {"cell": {"a": 4.264}, "sites": [["K", "1a", 0, 0, 0], ["Pu", "1b", 0.5, 0.5, 0.5], ["O", "3c", 0, 0.5, 0.5]], "relaxed_in": "r²SCAN+U (U = 1 eV on Pu)", "starting_structure": "a calculated one from the Materials Project"}, "values": {"neel_temperature_K": null}, "ground_state": {"method": "r²SCAN+U", "program": "dft", "energy_above_hull_meV_per_atom": 31, "magnetic_order": "antiferromagnetic"}, "notes_on_the_results": {"notes": ["Because of the f moments of Pu, none of the figures below is given as a value.", "In this calculation it is an insulator. Its spins are Pu 3.03 μB, with what they induce around them. Spin–orbit coupling is left out, and the functional describes the f moments of Pu badly, so what follows may be far from the truth.", "The chief couplings in meV, each with the first atom's number of such neighbours and how their spins lie: Pu–Pu −8.9 (6 at 4.26 Å, opposed), +0.31 (12 at 6.03 Å, parallel), −0.03 (8 at 7.39 Å, opposed).", "All of one atom's couplings add up to: Pu +57.7 meV. In such a sum each counts as positive where it favours this order. The model fades them out between 7 and 14 Å, and each sum is of the faded ones, though the chief couplings are given whole. In the model, parallel spins lie 54 meV per spin above this order, with the structure held.", "In the model this order is stable against every small turn, so no spiral, canting or other order lies lower.", "In a classical Monte Carlo (UppASD) it orders at 166 K, against 223 K in mean field. The Curie–Weiss temperature is −194 K for these classical spins.", "Magnons, by UppASD's linear spin-wave theory without anisotropy: their band is 39 meV wide, and long waves travel at 14 km/s.", "The remaining notes are on the crystal's structure and ground state.", "The ground state's moments on plutonium are the spins alone, without the orbital moments that spin–orbit coupling brings. The real moments on plutonium, and their order, may be quite different, or they may vanish."]}, "run_times": {"this_property": ["r²SCAN single point (10 atoms, 5×5×5 k-mesh, spin-polarised, light settings): 16 s on 4 vCPUs (Intel Xeon).", "r²SCAN single point with exchange couplings (10 atoms, 5×5×5 k-mesh, spin-polarised): 48 s on 16 vCPUs (Intel Xeon).", "UppASD, classical Heisenberg Monte Carlo temperature scan with the model's ground state and spin waves (2 spins and 146 couplings per cell, supercells of some thousands of spins): 25 s on 16 vCPUs (AMD EPYC).", "Together these used 21 vCPU-minutes."]}}